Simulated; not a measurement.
{"material": "amorphous As₂₁Si₁₅Te₆₄", "nominal_atomic_percent": {"As": 21.0, "Si": 15.0, "Te": 64.0}, "how_its_cells_were_made": "A learned potential (a NEP) cooled 6 melts of about 100 atoms (starting temperature 1200 K) at 0.7 K/ps, under 0.3 GPa, and another, PET-MAD, annealed them. VASP, in r²SCAN+rVV10 without spin, then relaxed each glass's atoms and volume at 0 K. The melts were cooled under a load, which was chosen to bring six trial glasses near their measured densities. So fast a quench leaves more disorder than a real glass has, and the composition may really crystallise or unmix.", "cells": 5, "density": {"method": "The volume that VASP's r²SCAN+rVV10 gave after the learned potential's quench.", "known_error": "It was about 4% under the measured density in 32 chalcogenide glasses and films.", "g_per_cm3": 4.92}, "thermal_conductivity": {"method": "Calculated by the harmonic theory of Allen and Feldman, in r²SCAN+rVV10 without spin, by our plane-wave PAW DFT code. That relaxed each cell's atoms again at its volume, to 0.003 eV/Å, and found its force constants by perturbation theory, at 300 eV and Γ. They were interpolated to 4×4×4 wavevectors, with the long-ranged forces of the Born charges. Those forces are left out in cells 1, 3, 4 and 5, where the filled and empty levels at that k-point, which may be a defect's, lie within 0.5 eV, and the levels there are smeared by 0.05 eV. A mode's diffusivity sums its couplings to the others by the heat flux, and we gave that sum's delta function a Gaussian's standard deviation of 0.29 to 0.33 meV, which is four spacings of the lower half of the modes. The modes have Bose–Einstein statistics, and the structure is frozen at every temperature. Anharmonicity, the long free paths of sound waves, any electrons' heat and a film's interfaces are left out.", "known_error": "It usually reads low, and it failed its check on changes. For about 35 chalcogenide glasses and films at room temperature, it gave a median of about 0.75 of the measured value, and 0.6 to 1.15 for eight in ten. Most bulk selenides read about 0.7, as did Ge₂Sb₂Te₅, the best-measured film, while one laboratory's films and two Te-rich glasses mostly read high. It followed the changes among bulk Ge–Ga–Se glasses, but among like tellurides it did worse than assuming none. Other temperatures are unchecked, and many such glasses soften or crystallise below 600 K.", "numerical_tests": "In tests on about ten chalcogenide cells, another k-point moved the value at 300 K by up to 4%, and the recommended 500 eV by about 1% at most. Leaving out the Born charges' forces lowered it by 2 to 6%. VASP's force constants, with our own sum, gave 7% more in one cell. Twice the atoms moved GeSe₂'s by −1 ± 3%.", "at_300_k_w_per_m_k": 0.114, "its_standard_error_over_the_cells": 0.003, "by_cell_at_300_k_w_per_m_k": {"1": 0.105, "2": 0.12, "3": 0.109, "4": 0.124, "5": 0.113}, "thermal_diffusivity_at_300_k_mm2_per_s": 0.0998, "by_temperature_w_per_m_k": {"100 K": 0.108, "150 K": 0.112, "200 K": 0.113, "250 K": 0.114, "300 K": 0.114, "400 K": 0.115, "500 K": 0.115, "600 K": 0.115}}, "minimum_thermal_conductivity": {"method": "Cahill and Pohl's formula, for comparison, with the speeds of sound from Voigt's averages of VASP's r²SCAN+rVV10 elastic constants. For those a learned potential proposed how the ions follow a strain.", "known_error": "It reads high. For about 35 chalcogenides, the value at 300 K was a median 1.3 times the measured one, and 1.1 to 2.1 for eight in ten. Such cells' Young's moduli average about 14% under the measured ones, so the speeds are probably a little low.", "longitudinal_and_transverse_speeds_km_per_s": [2.16, 1.17], "at_300_k_w_per_m_k": 0.23, "at_high_temperature_w_per_m_k": 0.24}, "thermodynamics": {"method": "Our harmonic sums over the same r²SCAN+rVV10 modes of our DFT code, at constant volume.", "known_error": "They weren't checked against measurements. They leave out anharmonicity, expansion, the glass transition and the configurational entropy.", "heat_capacity_j_per_g_k": {"100 K": 0.178, "150 K": 0.206, "200 K": 0.22, "250 K": 0.228, "300 K": 0.233, "400 K": 0.238, "500 K": 0.241, "600 K": 0.242}, "vibrational_entropy_at_300_k_j_per_k_and_mole_of_atoms": 44.5, "zero_point_energy_mev_per_atom": 25.3}, "vibrations": {"method": "Our sums over the same harmonic r²SCAN+rVV10 modes and Allen–Feldman diffusivities of our DFT code, with the cells pooled. A participation ratio is 1 where all atoms share a mode's energy equally.", "known_error": "They weren't checked against measurements. In four cells of various glasses, VASP's wavenumbers agreed within about 5 cm⁻¹ (root mean square). So small a cell describes the lowest band poorly, and overstates a localised mode's participation ratio.", "columns": ["per cent of the modes", "their mean diffusivity in mm²/s", "per cent of the conductivity at 300 K", "their mean participation ratio at Γ", "per cent of the infrared intensity at Γ, by the Born charges of cell 2"], "by_wavenumber_per_cm": {"0 to 50": [21.7, 0.26, 59.3, 0.39, 3.3], "50 to 100": [30.9, 0.11, 35.6, 0.37, 8.4], "100 to 150": [11.5, 0.022, 2.6, 0.14, 11.2], "150 to 200": [14.1, 0.009, 1.3, 0.07, 13.0], "200 to 250": [6.8, 0.004, 0.3, 0.04, 4.7], "250 to 300": [1.1, 0.002, 0.0, 0.03, 7.9], "300 to 350": [6.1, 0.006, 0.3, 0.04, 31.0], "350 to 400": [7.2, 0.008, 0.5, 0.04, 19.8], "400 to 450": [0.2, 0.001, 0.0, 0.02, 0.3], "450 to 500": [0.4, 0.001, 0.0, 0.02, 0.5]}}, "notes_on_the_results": {"remarks": ["One melt gave no relaxation. The relaxation stalled."]}, "run_times": ["r²SCAN+rVV10 relaxation, perturbation theory and Allen–Feldman sums in our DFT code, 4 runs (97 to 103 atoms): 844 to 3,188 s each on 16 vCPUs (AMD EPYC).", "r²SCAN+rVV10 relaxation, perturbation theory with a field and Allen–Feldman sums in our DFT code (97 atoms): 1,060 s on 16 vCPUs (AMD EPYC)."]}